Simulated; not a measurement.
{"series": "Core levels after a step on hydroxylated α-Al₂O₃(0001), with 15.3 bridging OH per nm²: M(NtBu)₂(NMe₂)₂ binds at O–H and loses NMe₂ as HNMe₂", "what_changes": "the central atom M", "about": "These values are gathered from the members' own records, and the series may have further members that aren't given here. A pair of members is compared in the methods that have both. The methods disagree on it if two put it in opposite orders, each by more than any stated margin, and it's otherwise too close to tell if one is within that margin. Signs are counted likewise. A percentage is null where the mean size is within the margin. Agreement between methods doesn't show that they're right.", "quantities": [{"quantity": "N 1s binding energy from the clean face's vacuum level, in eV", "methods_and_checks": ["Plane-wave PAW DFT in VASP 6.6.1, as the difference of total energies with and without a core hole, corrected on a surface for the hole's periodic images. Each functional takes the same structure, which r²SCAN+rVV10 in our DFT code relaxed, mostly from a learned potential's proposal. Each element's binding energies are tied to one measured line, so the functionals' agreement on their size shows little, and it's their changes between members that test them. The runs have a frozen core, and on our test molecules r²SCAN's 2p shifts of Al, Si, P and S were on average 6 to 7% larger than all-electron PySCF's, by up to 0.6 eV, and some metals' were off by as large a share or more. A small shift whose initial- and final-state parts nearly cancel can be off by a larger one. A member with unlike atoms of an element gives the sort that its note names. Unless the quantity names an element, that atom can be of another element from one member to the next, as the one that binds comes first. Outside metals each face has its own zero, its vacuum level, so a change of binding energy between faces includes that of their potentials, and spectra wouldn't show it as it stands. Members can differ in their site and coverage, and their own records have the known errors."], "members": [{"member": "Mo", "note": "1s of N in C10H24MoN3, bonded to 2 C and Mo; its own record has a doubt; its sort is unchecked against measurements", "r²SCAN": 402.8, "HSE06": 402.86, "PBEsol": 402.98}, {"member": "W", "note": "1s of N in C10H24N3W, bonded to C and W; its own record has a doubt; its sort is unchecked against measurements", "r²SCAN": 400.46, "HSE06": 400.52, "PBEsol": 400.67}], "agreement": {"margin": 0.1, "all methods": {"on_each_member's_sign": {"agree": 2, "disagree": 0}, "on_each_pair's_order": {"agree": 1, "disagree": 0}}, "HSE06 against r²SCAN": {"on_each_member's_sign": {"agree": 2, "disagree": 0}, "on_each_pair's_order": {"agree": 1, "disagree": 0}, "mean_difference": 0.06, "mean_absolute_difference_as_percent_of_the_mean_size": 0.0, "mean_absolute_difference_in_changes_between_members_as_percent_of_their_mean_size": 0.0}, "PBEsol against r²SCAN": {"on_each_member's_sign": {"agree": 2, "disagree": 0}, "on_each_pair's_order": {"agree": 1, "disagree": 0}, "mean_difference": 0.195, "mean_absolute_difference_as_percent_of_the_mean_size": 0.0, "mean_absolute_difference_in_changes_between_members_as_percent_of_their_mean_size": 1.3}}}, {"quantity": "C 1s binding energy from the clean face's vacuum level, in eV", "methods_and_checks": ["Plane-wave PAW DFT in VASP 6.6.1, as the difference of total energies with and without a core hole, corrected on a surface for the hole's periodic images. Each functional takes the same structure, which r²SCAN+rVV10 in our DFT code relaxed, mostly from a learned potential's proposal. Each element's binding energies are tied to one measured line, so the functionals' agreement on their size shows little, and it's their changes between members that test them. The runs have a frozen core, and on our test molecules r²SCAN's 2p shifts of Al, Si, P and S were on average 6 to 7% larger than all-electron PySCF's, by up to 0.6 eV, and some metals' were off by as large a share or more. A small shift whose initial- and final-state parts nearly cancel can be off by a larger one. A member with unlike atoms of an element gives the sort that its note names. Unless the quantity names an element, that atom can be of another element from one member to the next, as the one that binds comes first. Outside metals each face has its own zero, its vacuum level, so a change of binding energy between faces includes that of their potentials, and spectra wouldn't show it as it stands. Members can differ in their site and coverage, and their own records have the known errors."], "members": [{"member": "Mo", "note": "1s of C in C10H24MoN3, bonded to 3 H and N; its own record has a doubt; its sort is unchecked against measurements", "r²SCAN": 290.3, "HSE06": 290.32, "PBEsol": 290.25}, {"member": "W", "note": "1s of C in C10H24N3W, bonded to 3 H and N; its own record has a doubt; its sort is unchecked against measurements", "r²SCAN": 289.47, "HSE06": 289.47, "PBEsol": 289.43}], "agreement": {"margin": 0.1, "all methods": {"on_each_member's_sign": {"agree": 2, "disagree": 0}, "on_each_pair's_order": {"agree": 1, "disagree": 0}}, "HSE06 against r²SCAN": {"on_each_member's_sign": {"agree": 2, "disagree": 0}, "on_each_pair's_order": {"agree": 1, "disagree": 0}, "mean_difference": 0.01, "mean_absolute_difference_as_percent_of_the_mean_size": 0.0, "mean_absolute_difference_in_changes_between_members_as_percent_of_their_mean_size": 2.4}, "PBEsol against r²SCAN": {"on_each_member's_sign": {"agree": 2, "disagree": 0}, "on_each_pair's_order": {"agree": 1, "disagree": 0}, "mean_difference": -0.045, "mean_absolute_difference_as_percent_of_the_mean_size": 0.0, "mean_absolute_difference_in_changes_between_members_as_percent_of_their_mean_size": 1.2}}}, {"quantity": "shift from the substrate's own line, of a surface atom that the species has changed, in eV", "methods_and_checks": ["Plane-wave PAW DFT in VASP 6.6.1, as the difference of total energies with and without a core hole, corrected on a surface for the hole's periodic images. Each functional takes the same structure, which r²SCAN+rVV10 in our DFT code relaxed, mostly from a learned potential's proposal. Each element's binding energies are tied to one measured line, so the functionals' agreement on their size shows little, and it's their changes between members that test them. The runs have a frozen core, and on our test molecules r²SCAN's 2p shifts of Al, Si, P and S were on average 6 to 7% larger than all-electron PySCF's, by up to 0.6 eV, and some metals' were off by as large a share or more. A small shift whose initial- and final-state parts nearly cancel can be off by a larger one. A member with unlike atoms of an element gives the sort that its note names. Unless the quantity names an element, that atom can be of another element from one member to the next, as the one that binds comes first. Outside metals each face has its own zero, its vacuum level, so a change of binding energy between faces includes that of their potentials, and spectra wouldn't show it as it stands. Members can differ in their site and coverage, and their own records have the known errors."], "members": [{"member": "Mo", "note": "1s of surface O bonded to 2 Al, and to Mo of the species; its own record has a doubt; its sort is unchecked against measurements", "r²SCAN": 0.04, "HSE06": 0.09, "PBEsol": 0.08}, {"member": "W", "note": "1s of surface O bonded to 2 Al, and to W of the species; its own record has a doubt; its sort is unchecked against measurements", "r²SCAN": -0.63, "HSE06": -0.58, "PBEsol": -0.58}], "agreement": {"margin": 0.1, "all methods": {"on_each_member's_sign": {"agree": 1, "disagree": 0, "too_close_to_tell": 1}, "on_each_pair's_order": {"agree": 1, "disagree": 0}}, "HSE06 against r²SCAN": {"on_each_member's_sign": {"agree": 1, "disagree": 0, "too_close_to_tell": 1}, "on_each_pair's_order": {"agree": 1, "disagree": 0}, "mean_difference": 0.05, "mean_absolute_difference_as_percent_of_the_mean_size": 14.9, "mean_absolute_difference_in_changes_between_members_as_percent_of_their_mean_size": 0.0}, "PBEsol against r²SCAN": {"on_each_member's_sign": {"agree": 1, "disagree": 0, "too_close_to_tell": 1}, "on_each_pair's_order": {"agree": 1, "disagree": 0}, "mean_difference": 0.045, "mean_absolute_difference_as_percent_of_the_mean_size": 13.4, "mean_absolute_difference_in_changes_between_members_as_percent_of_their_mean_size": 1.5}}}]}